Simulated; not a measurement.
{"formula": "MgGeF6", "space_group": "Fm-3m", "property": "band gap", "method": {"name": "HSE06, without phonons or spin–orbit coupling, but for the values that name the coupling", "program": "dft"}, "caution": "The crystal's structure or ground state is in some doubt; see the notes after the results.", "structure": {"cell": {"a": 7.533}, "sites": [["Mg", "4a", 0, 0, 0], ["Ge", "4b", 0.5, 0.5, 0.5], ["F", "24e", 0.262, 0, 0]], "relaxed_in": "r²SCAN", "starting_structure": "a calculated one from the Open Quantum Materials Database"}, "values": {"band_gap_eV": 8.37, "gap_type": "direct", "valence_top_at": "Γ", "conduction_bottom_at": "Γ", "least_direct_gap_eV": 8.37, "band_gap_with_spin_orbit_eV": 8.36}, "ground_state": {"method": "r²SCAN", "program": "dft", "energy_above_hull_meV_per_atom": 14, "band_gap_eV": 6.87, "magnetic_order": "none"}, "notes_on_the_results": {"notes": ["The gap with spin–orbit coupling is HSE06's, less the 0.01 eV that the coupling takes from the gap in r²SCAN on this structure.", "The remaining notes are on the crystal's structure and ground state.", "The crystal lies 14 meV per atom above another structure of this formula, one built by analogy with a form of MgSnF₆, in space group R-3."], "on_the_method": {"known_error": "In our tests on 19 halides to which it gave over 6 eV, HSE06 was 2 eV narrower than the measured gap on average."}}, "run_times": {"this_property": ["HSE06 single point (8 atoms, 4×4×4 k-mesh): 9 s on 16 vCPUs (AMD EPYC).", "r²SCAN+SOC single point with band energies (8 atoms, 5×5×5 k-mesh, with a search for the band edges over many further k-points): 7 s on 16 vCPUs (AMD EPYC).", "Together these used 4.3 vCPU-minutes.", "Of these, the runs added for a study of the band edges with spin–orbit coupling (methods run: r²SCAN+SOC) used 1.9 vCPU-minutes.", "A calculation may also rest on runs that weren't added for it."]}}